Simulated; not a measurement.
{"formula": "Cr2TeO6", "space_group": "P4_2/mnm", "property": "surface energy and band edges", "of": {"face": "(1 1 0)", "termination": "3 O, with Cr4Te2O6 at 1.26 Å beneath it as cut"}, "method": {"name": "r²SCAN+U (U = 1 eV on Cr) on a slab, with HSE06 for the band edges that are marked so", "program": "dft"}, "notes": ["The cut breaks 6.9 Cr–O (1.98 Å) and 3.4 Te–O (1.94 Å) bonds per nm², for the two new faces together.", "With a U, the d or f electrons at a face may have several states, and no other was sought.", "The slab is bare and stoichiometric. A learned potential (PET-OMat) chose its cut and starting positions, from which r²SCAN+U relaxed it, with its middle held.", "The values leave out spin–orbit coupling.", "The remaining notes are on the crystal's structure and ground state.", "In our tests on oxides, the gap in r²SCAN with a U missed measured ones by 0.5 eV on average, and was about as often too wide as too narrow.", "r²SCAN+U can choose the wrong magnetic order, or give one to a crystal that really has none."], "caution": "Some of these results are doubtful; see the notes after them.", "values": {"surface_energy_J_per_m2": null, "ionisation_energy_eV": null, "electron_affinity_eV": null}, "structure": {"cell": {"a": 4.561, "c": 9.029}, "sites": [["Cr", "4e", 0, 0, 0.335], ["Te", "2a", 0, 0, 0], ["O", "4f", 0.3002, 0.3002, 0], ["O", "8j", 0.3075, 0.3075, 0.3367]], "relaxed_in": "r²SCAN+U (U = 1 eV on Cr)", "starting_structure": "a measured one from the Crystallography Open Database", "slab": {"atoms": 108, "thickness_A": 19.3, "surface_cell": {"a": 6.45, "b": 9.03, "gamma": 90.0}}}, "ground_state": {"method": "r²SCAN+U", "program": "dft", "energy_above_hull_meV_per_atom": 0, "magnetic_order": "antiferromagnetic"}, "notes_on_the_results": {"notes": ["The slab, or the cell that it's set against, may not have kept the crystal's state of spins and orbitals, since the slab has under a quarter of that cell's gap. So its figures are unreliable, and none is given as a value."], "on_the_method": {"known_error": "None applies, since it gives no value."}}, "run_times": {"this_property": ["The learned potential PET-OMat, first guess at the structure, which DFT may not use (18 atoms): 8 s on 4 vCPUs (AMD EPYC).", "The learned potential PET-OMat, screening and relaxations of candidate slabs, 4 runs: from 67 s (at most 96 atoms, 1 face) to 4.5 min (at most 96 atoms, 10 faces) on 16 vCPUs, summing to 9.2 min.", "r²SCAN+U relaxation in a fixed cell (72 atoms, 6 k-points, spin-polarised, cell with vacuum, 7 steps): 65 s on 16 vCPUs (AMD EPYC).", "r²SCAN+U relaxation in a fixed cell (54 atoms, 8 k-points, spin-polarised, cell with vacuum, 6 steps): 6.1 min on 4 vCPUs (Intel Xeon Platinum 8488C).", "r²SCAN+U single point (72 atoms, 20 k-points, spin-polarised, cell with vacuum): 84 s on 16 vCPUs (AMD EPYC).", "r²SCAN+U single point, 3 runs (spin-polarised): from 26 s (18 atoms, 90 k-points) to 1.8 min (18 atoms, 220 k-points) on 4 vCPUs (Intel Xeon), summing to 3.4 min.", "r²SCAN+U single point (54 atoms, 15 k-points, spin-polarised, cell with vacuum): 5 s on one H100 GPU.", "r²SCAN+U relaxation in a fixed cell, 6 runs (spin-polarised, cell with vacuum): from 27 s (54 atoms, 16 k-points, 4 steps) to 4.5 min (108 atoms, 12 k-points, 7 steps) on 16 vCPUs, summing to 15 min.", "r²SCAN+U single point, 9 runs (spin-polarised, cell with vacuum): from 19 s (54 atoms, 6 k-points) to 3.3 min (108 atoms, 15 k-points) on 16 vCPUs, summing to 13 min.", "r²SCAN+U single point, 2 runs (spin-polarised): 22 s (18 atoms, 75 k-points) and 40 s (36 atoms, 9 k-points, cell with vacuum) on 4 vCPUs (Intel Xeon).", "r²SCAN+U single point with band energies, 4 runs (spin-polarised, cell with vacuum): from 43 s (54 atoms, 25 k-points, bands at 24 k-points) to 13 min (108 atoms, 20 k-points, bands at 14 k-points) on 16 vCPUs, summing to 23 min.", "r²SCAN+U single point with band energies (18 atoms, 75 k-points, bands at 1 k-point, spin-polarised): 28 s on 4 vCPUs (Intel Xeon).", "HSE06 single point with band energies (18 atoms, 75 k-points, bands at 3 k-points, spin-polarised): 35 s on 16 vCPUs (AMD EPYC).", "HSE06 single point, 4 runs (spin-polarised, cell with vacuum): from 1.8 min (36 atoms, 9 k-points) to 11 min (72 atoms, 6 k-points) on 16 vCPUs (Intel Xeon), summing to 27 min.", "Together these used 25 vCPU-hours and 5 s of an H100.", "These runs were for 4 cuts of its faces together."]}}